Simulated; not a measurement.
{"formula": "MgMoN2", "space_group": "P6_3/mmc", "property": "point defect", "of": {"defect": "interstitial N"}, "method": {"name": "r²SCAN supercell at one k-point, searched from several starting structures in PBEsol, corrected for its size, and set against HSE06's band edges", "program": "VASP 6.6.1, with our DFT code for the band edges and the permittivity, and pydefect 0.10.1 for the correction", "known_error": "This sort of defect wasn't checked systematically, but donors' levels deeper than 0.1 eV were 0.4 eV from measured ones on average, and anion vacancies' 0.6 eV; formation energies were 0.5 eV off for Schottky and Frenkel pairs, nearly all in halides, and a like calculation of neutral oxygen vacancies was 0.8 eV off."}, "notes": ["Charges from +1 to −3 were calculated, in a supercell of 96 atoms whose images lie 10.1 Å apart. There, at one mean-value k-point, away from Γ, VASP relaxed 18 defect structures with PBEsol, and then, with r²SCAN, the best at each charge that the defect held. A relaxation stops, often at its first step in the second functional, once it is predicted to gain under 4 meV more in the first or 8 meV in the second, and that gain is counted. One that runs out of steps may have up to 50 meV left. The size correction (after Kumagai and Oba) uses a static permittivity of 11.0 to 17.3 by axis.", "N₂ is taken as no richer than at 1000 K and 1 bar, and all else is at 0 K.", "Only its likeliest places were calculated, so a lower one may have been missed. Only the nearest neighbours are listed, so longer bonds may be left out."], "caution": "Some of these results are doubtful; see the notes after them.", "structure": {"cell": {"a": 2.909, "c": 10.527}, "sites": [["Mg", "2a", 0, 0, 0], ["Mo", "2c", "1/3", "2/3", 0.25], ["N", "4f", "1/3", "2/3", 0.6275]], "relaxed_in": "r²SCAN", "starting_structure": "a measured one from the Crystallography Open Database"}, "values": {"host_band_gap_eV": 1.24, "stable_charges": [-1], "further_charges_may_be_stable": true, "transition_levels": [], "formation_energy_with_fermi_level_at_valence_band_top_eV": {"-1": 6.39}, "formation_energy_with_fermi_level_in_mid_gap_eV": 5.77, "growth_for_these_energies": {"favours_the_defect": "most", "chemical_potentials_from_elements_at_0_K_eV": {"N": -1.03}, "in_equilibrium_with": ["N₂ gas at 1000 K and 1 bar"]}, "opposite_growth": {"chemical_potentials_from_elements_at_0_K_eV": {"N": -2.04}, "in_equilibrium_with": ["elemental Mo", "solid Mg₃N₂ from the Materials Project"], "adds_to_formation_energy_eV": 1.02}}, "ground_state": {"method": "r²SCAN", "program": "our DFT code", "energy_above_hull_meV_per_atom": 0, "magnetic_order": "none"}, "notes_on_the_results": {"notes": ["Aligned by the mean electrostatic potential, HSE06's valence-band top lies 0.35 eV below r²SCAN's, and its conduction-band bottom 0.05 eV above r²SCAN's, whose gap is 0.84 eV with the supercell's settings. Unless it is said below, a deep level stays put while those edges move, so its depth changes by that edge's shift.", "At a charge of −1, it has 1 N at 1.30 Å. At a charge of +1, it has 1 N at 1.31 Å.", "From its element at 0 K, whatever else that would form, it costs 1.03 eV less.", "At a charge of +1, but for the move of the valence-band top to HSE06's, holes are bound hardly more deeply than in the perfect crystal, if at all, and may lie on the host. So that charge isn't counted. Whether a charge more positive than −1 is stable isn't known, since that turns on an energy that this method can't give.", "These numbers aren't settled, and are only for information. With the Fermi level at the valence-band top, the formation energy came out at 6.12 eV at a charge of +1. Counted from the valence-band top, the runs put the level (+1/−1) at 0.14 eV.", "With the Fermi level at the valence-band top, the formation energy is 11.46 eV at a charge of −2 and 12.91 eV at −3. By these runs those charges are never stable, and in a larger cell the defect may not keep them.", "The remaining notes are on the crystal's structure and ground state.", "At its size, the gap in r²SCAN is typically 20 to 40% too narrow, by our tests, and can be under half the real one."]}, "run_times": {"this_property": ["Our DFT code, r²SCAN single point (8 atoms, 192 k-points): 4 s on 4 vCPUs (AMD EPYC).", "Our DFT code, HSE06 single point with band energies (8 atoms, 243 k-points, bands at 1 k-point): 13 s on 16 vCPUs (AMD EPYC).", "Our DFT code, HSE06 single point (8 atoms, 243 k-points): 11 s on 16 vCPUs (AMD EPYC).", "Our DFT code, r²SCAN single point with band energies (8 atoms, 300 k-points, bands at 4 k-points): 5 s on 4 vCPUs (AMD EPYC).", "Our DFT code, r²SCAN DFPT Γ-point phonons, permittivity and Born charges with their ground state (8 atoms, 243 k-points, 243-point k-mesh for the density and further k-points of its own for the field's response): 12 s on 16 vCPUs (AMD EPYC).", "pydefect, finite-size charge corrections, 23 runs: 2 to 3 s each on 4 vCPUs, summing to 51 s.", "Its runs, timed or not, include those on the perfect crystal, and any on an element, but not those behind its hull of competing phases."]}}